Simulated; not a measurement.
{"formula": "AuIn", "space_group": "Cmcm", "property": "orbital make-up of the electronic states", "method": {"name": "r²SCAN, with Löwdin's projections of the states", "program": "our DFT code", "known_error": "In our tests on 61 crystals, our DFT code and VASP agreed within 0.05 eV on a centre and 1 point on a share nine times in ten, but another choice of orbitals often changes a share by 10 to 60% of itself, and typically moves a centre by 0.1 eV, or by 0.3 for an early metal's d and 0.7 for a metal's p."}, "notes": ["Our DFT code projects the states on free atoms' orbitals, made orthogonal by Löwdin's method, and our own script averages over energy, so counts and shares are approximate.", "A shell's centre is the mean energy of the middle 80% of its filled states, over all its element's atoms, and its marks are the means around their 10% and 90% points. Its count includes its share of the bonds, so a formally empty shell has one too.", "Energies are from the Fermi level, and states are counted down to −12 eV, or −17 for In 5s and In 5p. A shell may have gaps between its marks, so its centre is a mean and needn't be a level. Weight in a distant band can pull a mark far out, and the centre too.", "Densities of states are of both spins, and are converged to about 5%, except beside narrow peaks and in dips. Those at the Fermi level are averaged over about 0.1 eV, so beside a steep edge they take in its tail.", "The rest of the states lies in shells that aren't named, such as most elements' outer s, or in no orbital, as between the atoms. Most metals' empty p shells aren't projected on, so their neighbours' counts and shares take in part of that weight.", "These states are calculated without spin–orbit coupling, which would split Au 5d and In 5p."], "values": {"filled_shells": {"Au 5d": {"electrons_per_atom": 9.6, "centre_eV": -4.9, "lower_mark_eV": -6.2, "upper_mark_eV": -3.6}, "In 5s": {"electrons_per_atom": 1.4, "centre_eV": -5.15, "lower_mark_eV": -8.5, "upper_mark_eV": -0.9}, "In 5p": {"electrons_per_atom": 2.0, "centre_eV": -3.87, "lower_mark_eV": -7.8, "upper_mark_eV": -0.6}}, "states_at_the_fermi_level_per_eV_per_atom": 0.29, "mean_states_per_eV_per_atom_in_ranges_from_the_fermi_level": {"−1.5 to 0 eV": 0.35, "−0.3 to 0 eV": 0.31, "0 to 0.3 eV": 0.26, "0 to 1.5 eV": 0.3}, "shares_at_the_fermi_level_percent": {"In 5p": 53, "In 5s": 19, "Au 5d": 11, "the rest": 16}, "states_at_the_fermi_level_per_eV_per_atom_of_its_element": {"Au 5d": 0.066, "In 5s": 0.11, "In 5p": 0.31}}, "structure": {"cell": {"a": 3.696, "b": 10.678, "c": 4.272}, "sites": [["Au", "4c", 0, 0.0911, 0.25], ["In", "4c", 0, 0.3535, 0.25]], "relaxed_in": "r²SCAN", "starting_structure": "a calculated one from the Open Quantum Materials Database"}, "ground_state": {"method": "r²SCAN", "program": "our DFT code", "energy_above_hull_meV_per_atom": 7, "magnetic_order": "none"}, "notes_on_the_results": {"notes": ["Within 1.5 eV of the Fermi level the density of states, per eV and atom and averaged over about 0.1 eV, is highest (0.39) at −1.25 eV. Within 1.5 eV of the Fermi level it is lowest (0.26) at +0.20 eV.", "The remaining notes are on the crystal's structure and ground state.", "The crystal lies 7 meV per atom above another structure of this formula, one from our own calculations in space group Cmcm too but with its atoms arranged differently."]}, "run_times": {"this_property": ["Our DFT code, r²SCAN single point with density of states (4 atoms, 800 k-points, 5,415-point k-mesh for the density of states): 16 s on 16 vCPUs (AMD EPYC)."]}}